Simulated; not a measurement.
{"formula": "MgNi2IrO6", "space_group": "R3", "property": "lattice thermal conductivity", "of": {"temperature_K": 300}, "method": {"name": "the phonons' Boltzmann equation with three-phonon, four-phonon and isotope scattering but none by spins, and wave-like tunnelling between branches, on forces from r²SCAN+U", "program": "The DFT code, phono3py 4.13 and FourPhonon 1.3, with our own scripts for the force constants", "known_error": "In our test of r²SCAN near 300 K on 44 crystals that are bonded in three dimensions, it lay typically 13% above single crystals' measured values and 50% above polycrystals', and one in ten was off by a factor of 2. None of those was a metal or a magnet, or held hydrogen."}, "notes": ["The conductivity is a mean over directions, for the perfect lattice as it is at 0 K, whether or not that survives to this temperature.", "The force constants were fitted to the forces in 142 randomly displaced supercells, with Born charges found by perturbation theory with PBEsol+U, on the crystal as relaxed in that, with a U of 2.5 eV on Ir and 6.2 eV on Ni.", "The forces are those of the ferrimagnetic state that was calculated, at 0 K. Heat that the spins carry is left out, and so is their scattering of phonons. That scattering would lower the lattice's part, above all where the spins are disordered. In our test at 300 K, MnF₂, MnO and MnTe, and NiO and Fe₂O₃ with a U, came out at 0.7 to 1.4 times their measured conductivities, but Cr₂O₃ at 3.4 times.", "The strongest bonds set the cubic forces' share, which says little of a loosely held atom.", "The carriers' medians are weighted by the heat that each mode carries, and that of the free path needn't be the product of the other two. These medians follow whichever modes still carry the heat, so more scattering can raise them.", "Branches are counted from the lowest at each wavevector.", "The phonons' mesh has 1,089 wavevectors, and a listed mode's share of the heat is that of all its equivalent wavevectors together. The modes nearest Γ also stand for the longer waves that the mesh misses, so their shares, and those of the lowest frequencies, depend on the mesh.", "Tunnelling between branches is in the conductivity, and is left out of the shares of the heat and of the medians.", "The grains' walls are taken to scatter every phonon. The values by axis within one grain include tunnelling.", "The crystal is taken as perfectly ordered, and any mixing of its elements on one kind of site, as in a solid solution, would usually lower the conductivity, and greatly if their masses differ widely.", "An element's sites are numbered in the order in which the structure lists them.", "The heat capacity and the diffusivity too are the vibrations' alone.", "Wavevectors q are in the reciprocal axes of the conventional cell.", "The values leave out spin–orbit coupling.", "The remaining notes are on the crystal's structure and ground state.", "The ground state's two gaps alone don't show whether spin–orbit coupling has inverted the bands.", "With spin–orbit coupling a gap in r²SCAN+U is usually too narrow, unless the bands are inverted, so it needn't be nearer the real one than the gap without.", "The magnetic orders were compared without spin–orbit coupling, which is strong on Ir, and can change which is lowest.", "r²SCAN+U can choose the wrong magnetic order, or give one to a crystal that really has none."], "caution": "The crystal's structure or ground state is in some doubt; see the notes after the results.", "values": {"conductivity_W_per_m_K": 11, "conductivity_by_axis_W_per_m_K": {"a": 11, "b": 11, "c": 11}, "isotopically_pure_conductivity_W_per_m_K": 11, "conductivity_in_100_nm_grains_W_per_m_K": 6.2, "conductivity_by_axis_within_one_100_nm_grain_W_per_m_K": {"a": 6.2, "b": 6.2, "c": 6.0}, "frequency_below_which_heat_is_carried_in_100_nm_grains_cm-1": {"50%": 90, "90%": 166}, "percent_of_heat_by_the_lowest_three_branches_in_100_nm_grains": 90, "lattice_thermal_diffusivity_mm2_per_s": 3.6, "isochoric_heat_capacity_MJ_per_m3_K": 3.07, "heat_carriers": {"median_free_path_nm": 62, "median_speed_km_per_s": 3.3, "median_lifetime_ps": 17, "percent_of_heat_capacity_that_carries_half_the_heat": 0.73}, "frequency_below_which_heat_is_carried_cm-1": {"50%": 69, "90%": 125}, "percent_of_heat_by_frequency_cm-1": {"0 to 40": 18, "40 to 60": 22, "60 to 80": 18, "80 to 100": 16, "100 to 120": 14, "120 to 140": 5, "140 to 160": 1, "160 to 180": 0, "180 to 200": 1, "over 200": 4}, "percent_of_heat_by_branch": {"1": 29, "2": 32, "3": 33, "4": 0, "5": 1, "6": 0, "7 to 30": 4}, "modes_that_carry_the_most_heat": [{"branch": 3, "at": "q = (1/11, 0, 0)", "equivalent_wavevectors": 6, "frequency_cm-1": 44, "speed_km_per_s": 6.3, "lifetime_ps": 58, "percent_of_heat": 7.5}, {"branch": 3, "at": "q = (0, 0, 1/3)", "equivalent_wavevectors": 2, "frequency_cm-1": 49, "speed_km_per_s": 5.9, "lifetime_ps": 96, "percent_of_heat": 5.0}, {"branch": 1, "at": "q = (1/11, 0, 0)", "equivalent_wavevectors": 6, "frequency_cm-1": 23, "speed_km_per_s": 3.4, "lifetime_ps": 110, "percent_of_heat": 4.3}, {"branch": 1, "at": "q = (0, 1/11, 1/3)", "equivalent_wavevectors": 6, "frequency_cm-1": 36, "speed_km_per_s": 3.3, "lifetime_ps": 110, "percent_of_heat": 3.9}, {"branch": 2, "at": "q = (1/11, 0, 0)", "equivalent_wavevectors": 6, "frequency_cm-1": 26, "speed_km_per_s": 3.6, "lifetime_ps": 63, "percent_of_heat": 2.7}, {"branch": 3, "at": "q = (1/11, 0, 1/3)", "equivalent_wavevectors": 6, "frequency_cm-1": 66, "speed_km_per_s": 5.9, "lifetime_ps": 23, "percent_of_heat": 2.6}, {"branch": 2, "at": "q = (1/11, 0, 1/3)", "equivalent_wavevectors": 6, "frequency_cm-1": 36, "speed_km_per_s": 3.4, "lifetime_ps": 57, "percent_of_heat": 2.2}, {"branch": 3, "at": "q = (1/11, 1/11, 0)", "equivalent_wavevectors": 6, "frequency_cm-1": 75, "speed_km_per_s": 5.9, "lifetime_ps": 22, "percent_of_heat": 2.0}], "heat_capacity_weighted_anharmonic_linewidth_percent_of_frequency": 1.4, "cubic_forces_at_classical_thermal_displacements_percent_of_harmonic": 15, "four_phonon_percent_of_heat_carrying_phonons_scattering": 3, "tunnelling_percent_of_conductivity": 2}, "structure": {"cell": {"a": 5.07, "c": 13.724}, "sites": [["Mg", "3a", 0, 0, 0], ["Ni", "3a", 0, 0, 0.2034], ["Ni", "3a", 0, 0, 0.7083], ["Ir", "3a", 0, 0, 0.5094], ["O", "9b", 0.0074, 0.3596, 0.7725], ["O", "9b", 0.0379, 0.6679, 0.2681]], "relaxed_in": "r²SCAN+U (U = 2.4 eV on Ni)", "starting_structure": "a calculated one from the Alexandria database"}, "ground_state": {"method": "r²SCAN+U", "program": "dft", "energy_above_hull_meV_per_atom": 37, "magnetic_order": "ferrimagnetic"}, "notes_on_the_results": {"notes": ["The conductivity would be 3% higher without four-phonon scattering, and unchanged in the relaxation-time approximation.", "Our own correction for the longest sound waves, which phono3py's mesh samples poorly, gives 14% of the conductivity.", "By the fitted force constants, the lowest optical mode at Γ is 176 cm⁻¹, moving the atoms mostly along c, with 72% of its kinetic energy on Ni (66% on Ni1) and 20% on Ir; and the lowest mode of the waves that double the cell, at q = (0, 0, 3/2), is 101 cm⁻¹, moving the atoms mostly perpendicular to c, with 61% of its kinetic energy on Ir, 21% on Ni (17% on Ni1) and 18% on O (11% on O1). A mode can be low because its atoms are heavy, so these shares needn't show which atom is held most loosely.", "A separate calculation of its harmonic spectrum, by frozen waves, found no imaginary mode at its own wavevectors.", "The remaining notes are on the crystal's structure and ground state.", "The crystal has moments on Ir, which has no U, and in our tests on such compounds the gap in r²SCAN+U was typically a third of HSE06's."]}, "run_times": {"this_property": ["Drawing of randomly displaced supercells: 3 s on 4 vCPUs (AMD EPYC).", "r²SCAN+U single point, 146 runs (spin-polarised): from 20 s (30 atoms, 60 k-points) to 2.1 min (50 atoms, 98 k-points) on 16 vCPUs (AMD EPYC), summing to 2.2 h.", "PBEsol+U single point, 14 runs (10 atoms, spin-polarised): from 7 s (98 k-points) to 23 s (8×8×8 k-mesh) on 4 vCPUs (AMD EPYC), summing to 3.3 min.", "PBEsol+U search for the lowest filling of the orbitals, 2 runs (10 atoms, 3×3×3 k-mesh, spin-polarised, light settings): 6 to 15 s each on 4 vCPUs (AMD EPYC).", "PBEsol+U relaxation (10 atoms, 6×6×6 k-mesh, spin-polarised, 5 steps): 13 s on 16 vCPUs (AMD EPYC).", "PBEsol+U single point with band energies, 2 runs (10 atoms, 432 k-points, spin-polarised): 12 s (bands at 84 k-points) and 16 s (bands at 248 k-points) on 16 vCPUs (AMD EPYC).", "PBEsol+U single point with band energies (10 atoms, 432 k-points, bands at 30 k-points, spin-polarised): 19 s on 4 vCPUs (AMD EPYC).", "PBEsol+U DFPT permittivity and Born charges with their ground state (10 atoms, 432 k-points, further k-points of its own for the field's response, spin-polarised): 57 s on 16 vCPUs (AMD EPYC).", "phono3py and FourPhonon, phonon Boltzmann transport with three-phonon scattering and randomly sampled four-phonon processes, after a fit of force constants to given forces (10 atoms, 1,089 three-phonon q-points): 3.2 min on 16 vCPUs (Intel Xeon).", "Together these used 36 vCPU-hours."]}}